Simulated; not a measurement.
{"formula": "La2Pt6Sb", "space_group": "C2/m", "property": "optical response and colour of a metal", "method": {"name": "r²SCAN", "program": "dft", "known_error": "In our tests on 21 metals, its reflectance near 633 nm missed the measured one by 4 percentage points in the median, but by 19 to 28 in copper, TiN and AuAl₂, and in an earlier test by 38 in VN."}, "notes": ["The spectrum is that of independent particles, without local fields or spin–orbit coupling. The free electrons' damping isn't calculated, but taken as 0.1 eV. The transitions between bands are smeared by 0.1 eV, and their lifetimes, which would smooth peaks and dips, are left out.", "A reflectance is a flat surface's at normal incidence, and the colour is that of its mirror reflection in daylight. They and ε are means over polarisations. The film is free-standing and has that mean ε, and the sunlight is AM1.5G. The sphere is far smaller than the wavelength, and a value for a range is a mean over photon energy.", "r²SCAN misplaces the f levels of La, so the transitions from or to them are unreliable.", "The lowest plasmon is taken as the first energy at which ε₁ rises through zero with an ε₂ under 2, or under 5 if that zero is sharp. The strongest peak of energy loss can lie far higher. Over 8 eV ε₁ often grazes zero, so the plasmon can be many eV wide, and another zero could have counted. Its energy hasn't been tested against measurement."], "values": {"unscreened_plasma_energy_of_free_electrons_eV": 3.27, "least_unscreened_plasma_energy_over_polarisations_eV": 2.93, "polarisation_of_plasmon_and_onset": "in the direction in which the crystal conducts best", "lowest_plasmon_eV": 12.43, "interband_onset_eV": null, "reflectance_percent": {"450 nm": 46, "550 nm": 50, "633 nm": 55, "650 nm": 56}, "permittivity_at_633_nm": {"ε1": -1.4, "ε2": 20}, "interband_ε2": {"0.5 eV": 57, "0.75 eV": 52, "1 eV": 38, "1.25 eV": 32, "1.5 eV": 25, "2 eV": 19, "3 eV": 13, "5 eV": 9.1}, "plasmonic_quality_−ε1/ε2_at_633_nm": 0.07, "colour_CIELAB": {"L*": 77, "a*": 2, "b*": 5, "C*": 5}, "sunlight_absorbed_by_an_opaque_piece_percent": 43, "daylight_through_a_10_nm_film_percent": 26, "width_of_hyperbolic_range_eV": 0.0, "absorption_of_a_small_sphere_in_water_um2_per_um3": {"400 to 700 nm": 16, "700 to 1350 nm": 5.0}, "mean_interband_ε2_from_800_to_2500_nm": 40}, "structure": {"cell": {"a": 10.009, "b": 5.752, "c": 6.465, "beta": 103.58}, "sites": [["La", "4i", 0.363, 0, 0.1638], ["Pt", "4i", 0.12, 0, 0.6794], ["Pt", "8j", 0.1426, 0.2586, 0.3184], ["Sb", "2a", 0, 0, 0]], "relaxed_in": "r²SCAN", "starting_structure": "a calculated one from the Alexandria database"}, "ground_state": {"method": "r²SCAN", "program": "dft", "energy_above_hull_meV_per_atom": 48, "magnetic_order": "none"}, "notes_on_the_results": {"notes": ["The free electrons' plasma energy is 3.27 eV (3.8 at 34° from a, 3.1 at 20° from c and 2.9 along b). The plasmon is given for light polarised in the direction in which the crystal conducts best. That polarisation's ε₁ first rises through zero at 2.26 eV, but with an ε₂ of 15 that is too damped to count as a plasmon. The lowest zero that is sharp, or has little loss, is the plasmon at 12.43 eV.", "For light polarised in the direction in which the crystal conducts best, the ε₂ of the transitions between bands is already over 1 at 0.3 eV, the lowest energy that is looked at, so no onset is given. A clear window, in which it stays under 1 just above the plasmon, is looked for only where the plasmon lies under 5 eV.", "At 633 nm, depending on the polarisation, the reflectance runs from 51 to 57%, a contrast of 6 points.", "The absorption of a small sphere of it in water has no strong, clear peak between 0.5 and 5 eV, but rises to 51 μm² per μm³ by 5 eV. The sphere's plasmon needs ε₁ near −3.5 and a small ε₂.", "From 0.48 eV to 5.29 eV, ε₁ is negative for one polarisation and positive for another, and that is the widest of several such stretches. But to count as hyperbolic it has to be larger in size than ε₂ in both, and no such range is 0.05 eV wide. Within that stretch it comes nearest at 1.12 eV, where ε is −15 + 36i nearly perpendicular to the ab plane and 15 + 32i along b."]}, "run_times": {"this_property": ["r²SCAN single point with independent-particle optics (9 atoms, 384 k-points, 192-point k-mesh for the optics, 180 bands, k·p interpolation between the k-points): 87 s on 16 vCPUs (AMD EPYC)."]}}